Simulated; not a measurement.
{"formula": "MgTiO3", "space_group": "R-3", "property": "the band gap in LAK, TASK, mTASK or HLE17, semilocal stand-ins for a hybrid", "method": {"name": "a meta-GGA made for gaps, starting from the crystal as relaxed in r²SCAN", "program": "VASP 6.6.1", "settings": {"functional": "HLE17"}, "run_in": "HLE17", "in_general": "Each meta-GGA is self-consistent on the ground state's structure and magnetic order, without spin–orbit coupling. In our tests against measured gaps, mean errors for s–p semiconductors and wide-gap insulators were: TASK +0.1 and −0.5 eV, mTASK +0.4 and +0.5, LAK −0.2 and −2.4, HLE17 −0.3 and −1.7, and r²SCAN −0.6 and −2.5. All were low for oxides with empty d shells, and TASK averaged −0.7 in oxides and fluorides. VASP gives the levels, and our own scripts find the band edges. Any check in GPAW calls Libxc through a wrapper of our own for LAK and HLE17, and makes some of its PAW files afresh.", "caveats": ["HLE17's authors scaled its exchange and correlation empirically, partly to match semiconductors' measured band gaps, and this crystal may have been among those used."]}, "structure": {"cell": {"a": 5.054, "c": 13.879}, "sites": [["Mg", "6c", 0, 0, 0.1454], ["Ti", "6c", 0, 0, 0.356], ["O", "18f", 0.0177, 0.3717, 0.92]], "relaxed_in": "r²SCAN", "starting_structure": "a measured one from the Crystallography Open Database"}, "values": {"band_gap_in_HLE17_in_eV": 3.69, "excess_of_the_least_direct_gap_over_the_band_gap_in_HLE17_in_eV": 0.01}, "notes_on_the_results": {"notes": ["Band gap in HLE17, by VASP, on the structure that r²SCAN gave: 3.69 eV, indirect, from a point near k = (0.43, −0.41, 0.32) to a point near k = (0.13, 0.38, 0.5). At their nearest, the two edges' k-points lie 0.20 Å⁻¹ apart. The least direct gap is 3.70 eV, at a point near k = (0, 0.45, 0.31). Here k is in the reciprocal axes of the conventional cell.", "Band gap in r²SCAN itself, by our DFT code in the ground state: 4.06 eV, indirect, from a point near k = (0.43, −0.41, 0.33) to a point near k = (0.17, 0.33, 0.46)."]}, "run_times": {"this_calculation": ["VASP, HLE17 ground state and band-edge search (10 atoms, 98 k-points): 3.9 min on 16 vCPUs (AMD EPYC)."]}}